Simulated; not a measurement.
{"formula": "Fe3RhN", "space_group": "Pm-3m", "property": "optical response and colour of a metal", "method": {"name": "r²SCAN", "program": "dft", "known_error": "In our tests on 21 metals, its reflectance near 633 nm missed the measured one by 4 percentage points in the median, but by 19 to 28 in copper, TiN and AuAl₂, and in an earlier test by 38 in VN."}, "notes": ["The spectrum is that of independent particles, without local fields or spin–orbit coupling. The free electrons' damping isn't calculated, but taken as 0.1 eV. The transitions between bands are smeared by 0.1 eV, and their lifetimes, which would smooth peaks and dips, are left out.", "A reflectance is a flat surface's at normal incidence, and the colour is that of its mirror reflection in daylight. They and ε are means over polarisations. The film is free-standing and has that mean ε, and the sunlight is AM1.5G. The sphere is far smaller than the wavelength, and a value for a range is a mean over photon energy. The dip is the lowest clear local minimum from 390 to 750 nm, and its place is only rough.", "These are the figures of the magnetic order that is given, and can change much with that order. The plasma energy and colour can be far off if the moments are false.", "The lowest plasmon is taken as the first energy at which ε₁ rises through zero with an ε₂ under 2, or under 5 if that zero is sharp. The strongest peak of energy loss can lie far higher. Over 8 eV ε₁ often grazes zero, so the plasmon can be many eV wide, and another zero could have counted. Its energy hasn't been tested against measurement.", "The remaining notes are on the crystal's structure and ground state.", "r²SCAN can give a metal moments that are too large, or that the real one lacks, and can choose the wrong order."], "caution": "The crystal's structure or ground state is in some doubt; see the notes after the results.", "structure": {"cell": {"a": 3.837}, "sites": [["Fe", "3c", 0, 0.5, 0.5], ["Rh", "1a", 0, 0, 0], ["N", "1b", 0.5, 0.5, 0.5]], "relaxed_in": "r²SCAN", "starting_structure": "a calculated one from the Materials Project"}, "values": {"unscreened_plasma_energy_of_free_electrons_eV": 3.29, "lowest_plasmon_eV": 9.29, "interband_onset_eV": null, "reflectance_percent": {"450 nm": 53, "550 nm": 50, "633 nm": 49, "650 nm": 50}, "permittivity_at_633_nm": {"ε1": 5.6, "ε2": 19}, "dip_in_reflectance": {"wavelength_nm": 400, "reflectance_percent": 48}, "interband_ε2": {"0.5 eV": 57, "0.75 eV": 48, "1 eV": 44, "1.25 eV": 21, "1.5 eV": 16, "2 eV": 18, "3 eV": 15, "5 eV": 7.9}, "colour_CIELAB": {"L*": 76, "a*": -2, "b*": -2, "C*": 3}, "sunlight_absorbed_by_an_opaque_piece_percent": 45, "daylight_through_a_10_nm_film_percent": 22, "absorption_of_a_small_sphere_in_water_um2_per_um3": {"400 to 700 nm": 12, "700 to 1350 nm": 6.1}, "mean_interband_ε2_from_800_to_2500_nm": 36}, "ground_state": {"method": "r²SCAN", "program": "dft", "energy_above_hull_meV_per_atom": 42, "magnetic_order": "ferromagnetic"}, "notes_on_the_results": {"notes": ["The mean ε₁ first rises through zero at 0.59 eV, but with an ε₂ of 60 that is too damped to count as a plasmon. The lowest zero that is sharp, or has little loss, is the plasmon at 9.29 eV.", "Up to 8 eV, the mean ε₂ of the transitions between bands has a local peak of 22 at 2.4 eV. It is already over 1 at 0.3 eV, the lowest energy that is looked at, so no onset is given. A clear window, in which it stays under 1 just above the plasmon, is looked for only where the plasmon lies under 5 eV.", "Between 0.5 and 5 eV, a small sphere of it in water absorbs with its most prominent peak at 1.47 eV, where its cross-section for each volume is 8.6 μm² per μm³ and ε is 2.1 + 16i. By 5 eV that cross-section has risen further, to 63. The sphere's plasmon needs ε₁ near −3.5 and a small ε₂.", "The remaining notes are on the crystal's structure and ground state.", "The ground state leaves out spin–orbit coupling, which is strong on Rh, and can change or remove the moments, and with them the order and any gap."]}, "run_times": {"this_property": ["r²SCAN single point with independent-particle optics (5 atoms, 1,458 k-points, 40 empty bands, spin-polarised): 1.7 min on 4 vCPUs (AMD EPYC)."]}}